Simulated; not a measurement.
{"formula": "Ca8PtSn2", "space_group": "C2/m", "property": "orbital make-up of the electronic states", "method": {"name": "r²SCAN, with Löwdin's projections of the states", "program": "our DFT code", "known_error": "In our tests on 61 crystals, our DFT code and VASP agreed within 0.05 eV on a centre and 1 point on a share nine times in ten, but another choice of orbitals often changes a share by 10 to 60% of itself, and typically moves a centre by 0.1 eV, or by 0.3 for an early metal's d and 0.7 for a metal's p."}, "notes": ["Our DFT code projects the states on free atoms' orbitals, made orthogonal by Löwdin's method, and our own script averages over energy, so counts and shares are approximate.", "A shell's centre is the mean energy of the middle 80% of its filled states, over all its element's atoms, and its marks are the means around their 10% and 90% points. Its count includes its share of the bonds, so a formally empty shell has one too.", "Energies are from the Fermi level, and states are counted down to −12 eV, or −17 for Sn 5s and Sn 5p. A shell may have gaps between its marks, so its centre is a mean and needn't be a level. Weight in a distant band can pull a mark far out, and the centre too.", "Densities of states are of both spins, and are converged to about 5%, except beside narrow peaks and in dips. Those at the Fermi level are averaged over about 0.1 eV, so beside a steep edge they take in its tail.", "The rest of the states lies in shells that aren't named, such as most elements' outer s, or in no orbital, as between the atoms. Most metals' empty p shells aren't projected on, so their neighbours' counts and shares take in part of that weight.", "The empty d shell of Ca is projected on for the shares, and not for the counts.", "The d shell of Ca is wide enough to take in part of the neighbours' states, so its weight at the Fermi level can be too high.", "These states are calculated without spin–orbit coupling, which would split Pt 5d and Sn 5p."], "values": {"filled_shells": {"Pt 5d": {"electrons_per_atom": 9.5, "centre_eV": -3.05, "lower_mark_eV": -3.2, "upper_mark_eV": -2.8}, "Sn 5s": {"electrons_per_atom": 1.7, "centre_eV": -7.4, "lower_mark_eV": -7.7, "upper_mark_eV": -5.1}, "Sn 5p": {"electrons_per_atom": 4.5, "centre_eV": -1.97, "lower_mark_eV": -3.0, "upper_mark_eV": -0.9}}, "states_at_the_fermi_level_per_eV_per_atom": 0.3, "mean_states_per_eV_per_atom_in_ranges_from_the_fermi_level": {"−1.5 to 0 eV": 0.43, "−0.3 to 0 eV": 0.25, "0 to 0.3 eV": 0.37, "0 to 1.5 eV": 0.85}, "shares_at_the_fermi_level_percent": {"Ca 3d": 60, "Sn 5p": 5, "Pt 5d": 2, "the rest": 32}, "states_at_the_fermi_level_per_eV_per_atom_of_its_element": {"Ca 3d": 0.25, "Pt 5d": 0.08, "Sn 5s": 0.005, "Sn 5p": 0.086}}, "structure": {"cell": {"a": 18.846, "b": 5.312, "c": 7.197, "beta": 109.09}, "sites": [["Ca", "4i", 0.0952, 0, 0.4154], ["Ca", "4i", 0.1473, 0, 0.9405], ["Ca", "4i", 0.2941, 0, 0.7183], ["Ca", "4i", 0.4788, 0, 0.2045], ["Pt", "2a", 0, 0, 0], ["Sn", "4i", 0.3161, 0, 0.2949]], "relaxed_in": "r²SCAN", "starting_structure": "a calculated one from the Alexandria database"}, "ground_state": {"method": "r²SCAN", "program": "our DFT code", "energy_above_hull_meV_per_atom": 53, "magnetic_order": "none"}, "notes_on_the_results": {"notes": ["Within 1.5 eV of the Fermi level the density of states, per eV and atom and averaged over about 0.1 eV, is highest (1.27) at +1.05 eV. Within 1.5 eV of the Fermi level it is lowest (0.068) at −1.25 eV."]}, "run_times": {"this_property": ["Our DFT code, r²SCAN single point with density of states, 2 runs (11 atoms, 245 k-points, 1,690-point k-mesh for the density of states): 63 to 69 s each on 16 vCPUs (AMD EPYC).", "Of these, the runs added for the analysis of the shells (methods run: r²SCAN) used 17 vCPU-minutes.", "Of these, the runs added for the analysis of the Fermi level (methods run: r²SCAN) used 18 vCPU-minutes.", "A calculation may also rest on runs that weren't added for it."]}}